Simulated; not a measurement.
{"formula": "YCoGe2", "space_group": "Cmcm", "property": "relaxed structure and formation energy", "method": {"name": "r²SCAN", "program": "dft", "known_error": "On alloys and other crystals with few anions or none in our tests, it missed measured formation enthalpies by 0.05 eV per atom and volumes by 1.5% on average."}, "notes": ["A learned potential took the relaxation's first steps, and DFT finished it. No distortion of lower symmetry was looked for, except any that an order of spins or orbitals brings, so the crystal may be unstable against one.", "The hull is built from a list of measured and predicted phases of these elements, in the same method. Most of those were relaxed by a learned potential and then loosely by DFT, which in a few left the potential's cell as it was.", "In our tests the cohesive energies of 22 transition metals missed by 0.4 eV per atom on average, and a compound carries its elements' errors in proportion.", "The states at the Fermi level are averaged over about 0.1 eV.", "A label such as Ge1 counts that element's sites, in the structure's order.", "The formation energy is relative to hcp Y (ferromagnetic in r²SCAN, unlike the real metal; the moments lower it by about 40 meV per atom), ferromagnetic fcc Co (lower in r²SCAN than its usual form) and diamond Ge.", "r²SCAN puts the magnetic metals Cr, Fe and Co too low in energy beside many of their compounds, so one that has been made can seem unstable, most of all where that element is among its competing phases. In our tests, the formation energies of CoSb, Co₂P, Zr₂Co, HfCo₂, FeGe, FeSi and Cr₃Si lay about 0.1 to 0.2 eV per atom above measured ones, but those of Pt's alloys with Cr or Fe (CrPt₃, FePt, FePt₃ and Fe₃Pt) lay about as far below."], "structure": {"cell": {"a": 4.137, "b": 16.464, "c": 4.114}, "sites": [["Y", "4c", 0, 0.1101, 0.25], ["Co", "4c", 0, 0.3188, 0.25], ["Ge", "4c", 0, 0.4548, 0.25], ["Ge", "4c", 0, 0.7497, 0.25]], "relaxed_in": "r²SCAN", "before_relaxation": {"source": "a calculated one from the Materials Project", "space_group": "Cmcm", "cell": {"a": 4.135, "b": 16.447, "c": 4.117}, "sites": [["Y", "4c", 0, 0.1098, 0.25], ["Co", "4c", 0, 0.3187, 0.25], ["Ge", "4c", 0, 0.4549, 0.25], ["Ge", "4c", 0, 0.7496, 0.25]]}}, "values": {"formation_energy_eV_per_atom": -0.613, "energy_above_hull_meV_per_atom": 2, "cohesive_energy_eV_per_atom": 4.76, "band_gap_eV": 0.0, "states_at_fermi_level_per_eV_per_atom": 0.43, "unenhanced_sommerfeld_coefficient_mJ_per_K2_per_mol_of_atoms": 1.01, "density_g_per_cm3": 6.95, "volume_Å3_per_atom": 17.51, "magnetic_order": "none", "dimensions_of_bonding": 3, "is_polar": false, "nearest_neighbours_Å": {"Co–Ge": 2.24, "Y–Ge": 3.09}, "neighbours": {"Y": "10 Ge (4 at 3.09, 4 at 3.11 and 2 at 3.29 Å) and 4 Co at 3.14 Å", "Co": "5 Ge (1 at 2.24, 2 at 2.35 and 2 at 2.36 Å) and 4 Y at 3.14 Å", "Ge1": "1 Co at 2.24 Å, 2 Ge at 2.54 Å and 6 Y (4 at 3.11 and 2 at 3.29 Å)", "Ge2": "4 Co (2 at 2.35 and 2 at 2.36 Å), 4 Ge at 2.92 Å and 4 Y at 3.09 Å"}, "shortest_distances_of_other_pairs_Å": {"Co–Co": 3.69}, "lowest_mixture_of_other_formulas": [{"formula": "Y5Co4Ge10", "space_group": "P4/mbm", "share_of_atoms": 0.792, "formation_energy_eV_per_atom": -0.63, "structure_is_from": "the Materials Project"}, {"formula": "YCo2Ge2", "space_group": "I4/mmm", "share_of_atoms": 0.208, "formation_energy_eV_per_atom": -0.557, "structure_is_from": "the Materials Project"}], "energy_above_that_mixture_meV_per_atom": 2}, "notes_on_the_results": {"notes": ["Another structure of this formula, one built by analogy with a form of YIrGe₂, in space group Immm, lies 8 meV per atom above the crystal.", "The relaxed crystal is itself among the listed phases, one from the Materials Project, and the Materials Project or the COD lists a sample in its space group.", "No lower state came from starting with parallel or opposed spins."]}, "run_times": {"relaxation_and_ground_state": ["r²SCAN single point, 11 runs: from 7 s (8 atoms, 280 k-points, light settings) to 3.3 min (8 atoms, 280 k-points, spin-polarised, light settings) on 4 vCPUs, summing to 10 min.", "r²SCAN single point (16 atoms, 144 k-points, spin-polarised, light settings): 14 s on one H100 GPU.", "r²SCAN relaxation (8 atoms, 270 k-points, 5 steps): 41 s on 4 vCPUs (AMD EPYC 9R45).", "r²SCAN single point with band energies (8 atoms, 320 k-points, bands at 258 k-points): 4 s on one H100 GPU.", "Together these used 45 vCPU-minutes and 17 s of an H100."]}}